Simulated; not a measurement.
{"formula": "Ag2Si2O5", "space_group": "Pbcn", "property": "Seebeck coefficient against doping and temperature", "of": {"carriers": "holes"}, "method": {"name": "Boltzmann equation at a constant relaxation time, on r²SCAN's bands with spin–orbit coupling", "program": "The DFT code and BoltzTraP2 26.3.1", "known_error": "In our only tests with gaps over 1 eV in r²SCAN, on three oxides and TiCoSb, whose gaps reach 2.2 eV, it fell short of all 14 measured coefficients, typically by a third. Our checks add no k-points between the lines that a note describes, so a value can occasionally be off by several times what they show, above all where many bands cross near an edge, as in a supercell."}, "notes": ["Each mass is that of one parabolic band with as many holes and the same conductivity or Seebeck coefficient.", "The values without an axis are for grains of all orientations side by side.", "While one sign of carrier conducts, the coefficient depends on how the relaxation time changes with energy, and not on its length. The second set of values has scattering in proportion to the density of states, which in doped crystals missed measurements by more, nearly always falling short, and sometimes had the wrong sign.", "Doping only moves the Fermi level in the static crystal's bands, which is crude at 10²¹ per cm³. Phonon drag and polarons are left out, and whether the crystal can be so doped or so heated isn't calculated.", "The remaining notes are on the crystal's structure and ground state.", "r²SCAN puts Cu's and Ag's filled d levels too high, so such a compound's gap is typically 0.8 to 1.5 eV too narrow, and can close."], "caution": "Some of these results are doubtful; see the notes after them.", "values": {"net_doping_per_cm3": [1e+18, 1e+19, 1e+20, 1e+21], "seebeck_coefficient_microvolt_per_K": {"300 K": [711, 512, 317, 141], "600 K": [782, 584, 385, 189], "900 K": [810, 614, 416, 217]}, "seebeck_coefficient_with_scattering_by_density_of_states_microvolt_per_K": {"300 K": [656, 458, 264, 102], "600 K": [741, 543, 346, 154], "900 K": [722, 582, 384, 187]}, "seebeck_coefficient_by_axis_microvolt_per_K": {"a": {"300 K": [713, 515, 318, 133], "600 K": [766, 568, 369, 168], "900 K": [788, 592, 394, 192]}, "b": {"300 K": [732, 534, 338, 157], "600 K": [800, 601, 403, 205], "900 K": [826, 629, 430, 231]}, "c": {"300 K": [null, null, null, null], "600 K": [null, null, null, null], "900 K": [null, null, null, null]}}, "conductivity_over_relaxation_time_1e18_per_ohm_m_s": {"300 K": [0.006, 0.06, 0.59, 5.3], "600 K": [0.0046, 0.046, 0.45, 4.2], "900 K": [0.0034, 0.034, 0.34, 3.1]}, "conductivity_over_relaxation_time_by_axis_1e18_per_ohm_m_s": {"a": {"300 K": [0.0066, 0.066, 0.65, 6.0], "600 K": [0.0048, 0.048, 0.47, 4.2], "900 K": [0.0032, 0.032, 0.32, 2.9]}, "b": {"300 K": [0.0083, 0.083, 0.83, 8.3], "600 K": [0.0074, 0.074, 0.74, 7.1], "900 K": [0.006, 0.06, 0.59, 5.7]}, "c": {"300 K": [null, null, null, null], "600 K": [null, null, null, null], "900 K": [null, null, null, null]}}, "undoped_seebeck_coefficient_microvolt_per_K": {"900 K": -803}, "undoped_seebeck_coefficient_with_scattering_by_density_of_states_microvolt_per_K": {"900 K": -915}, "undoped_seebeck_coefficient_by_axis_microvolt_per_K": {"a": {"900 K": -842}, "b": {"900 K": -668}, "c": {"900 K": -901}}, "undoped_conductivity_over_relaxation_time_1e18_per_ohm_m_s": {"900 K": 0.00043}, "undoped_conductivity_over_relaxation_time_by_axis_1e18_per_ohm_m_s": {"a": {"900 K": 0.0005}, "b": {"900 K": 0.00041}, "c": {"900 K": 0.00037}}, "undoped_carriers_of_each_sign_per_cm3": {"900 K": 9900000000000000.0}, "fermi_level_below_the_valence_band_top_eV": {"300 K": [-0.15, -0.09, -0.03, 0.05], "600 K": [-0.36, -0.24, -0.12, 0.01], "900 K": [-0.6, -0.42, -0.24, -0.05]}, "conductivity_mass_in_electron_masses": {"300 K": [4.7, 4.7, 4.8, 5.3], "600 K": [6.2, 6.2, 6.2, 6.7], "900 K": [8.3, 8.3, 8.3, 9.0]}, "seebeck_mass_in_electron_masses": {"300 K": [5.4, 5.4, 5.4, 5.6], "600 K": [4.7, 4.7, 4.6, 4.4], "900 K": [3.9, 3.9, 3.9, 3.7]}, "highest_power_factor_over_relaxation_time_1e10_W_per_m_K2_s": {"300 K": 11, "600 K": 15, "900 K": 15}, "doping_at_that_power_factor_per_cm3": {"300 K": 9e+20, "600 K": 1e+21, "900 K": 1e+21}, "seebeck_coefficient_at_that_power_factor_microvolt_per_K": {"300 K": 149, "600 K": 189, "900 K": 217}, "gap_of_these_bands_eV": 1.64}, "structure": {"cell": {"a": 6.337, "b": 4.922, "c": 16.201}, "sites": [["Ag", "8d", 0.1163, 0.2285, 0.0384], ["Si", "8d", 0.1076, 0.2352, 0.8381], ["O", "4c", 0, 0.7037, 0.25], ["O", "8d", 0.0453, 0.3041, 0.586], ["O", "8d", 0.1751, 0.0855, 0.3434]], "relaxed_in": "r²SCAN", "starting_structure": "a calculated one from the Materials Cloud three-dimensional crystals database, as copied in the data set Massive Atomic Diversity"}, "ground_state": {"method": "r²SCAN", "program": "dft", "energy_above_hull_meV_per_atom": 40, "magnetic_order": "none"}, "notes_on_the_results": {"notes": ["The bands have a gap of 1.64 eV, against a gap of 1.68 eV without spin–orbit coupling.", "The sums count the calculated bands' states within 1.2 eV of the band edges, with BoltzTraP2's limit on the Fermi function's argument (fd._FD_XMAX) set to 60. For the second set, our script finds the mean squared velocity at each energy in bins of 0.005 meV, on up to eight randomly shifted k-meshes.", "BoltzTraP2 interpolated the bands from 342 k-points that symmetry leaves distinct, and misses further points near the edges by about 2 meV. The crystal's lattice planes lie up to 16.2 Å apart, so each k-point near a band edge was put on a line of 16 across the zone, at right angles to those planes. As a check, the sums were repeated with lines of half as many, and with a Fourier series that is smoother from one line to the next, each time with other random shifts. That changes the given tables of Seebeck coefficients and conductivities by 4% or less, with a coefficient's size taken as at least 86 μV/K and at most 500. Any that it changes by over 5%, or doesn't give, is null, as is an axis's coefficient wherever its conductivity is. So is any mass or power factor that rests on one, or itself changes by over 10%, or whose best doping isn't settled.", "At 900 K and light doping, the undoped crystal's own electrons and holes shrink the second set's values. Those values then hang on the gap.", "The undoped values hang on the gap, and the coefficient above all on the assumption that electrons and holes have the same relaxation time. At 900 K they hold only for a perfect crystal, since a real one's defects can outnumber so few carriers. At 300 and 600 K so few carriers cross the gap that they aren't given.", "The highest power factor is sought among the dopings of 10¹⁷ to 10²¹ per cm³ that give the coefficient the carriers' own sign, and leave the Fermi level within 0.5 eV of the gap. At 600 and 900 K it is still rising at one of those limits."]}, "run_times": {"this_property": ["r²SCAN+SOC single point with band energies, 3 runs (36 atoms, 24 k-points): from 58 s (bands at 30 k-points) to 1.8 min (bands at 75 k-points) on 16 vCPUs (Intel Xeon), summing to 3.9 min.", "r²SCAN+SOC single point with band energies, 2 runs (36 atoms, 24 k-points): 5.6 min (bands at 129 k-points) and 6.4 min (bands at 130 k-points) on 16 vCPUs (Intel Xeon).", "BoltzTraP2, band interpolation and Boltzmann transport, 3 runs (36 atoms, 22 bands): from 15 s (185 irreducible k-points) to 23 s (342 irreducible k-points) on 4 vCPUs (AMD EPYC), summing to 59 s.", "Together these used 4.3 vCPU-hours."]}}